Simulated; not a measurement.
{"material": "amorphous Al₀.₆Ca₀.₄O₁.₃ on GaN", "family": "amorphous insulators on GaN and silicon carbide", "design": {"channel": "GaN", "host": "Al", "guest": "Ca", "share": 0.4, "nitrogen": 0}, "what": "one periodic stack of amorphous Al₀.₆Ca₀.₄O₁.₃ and GaN(0001), with two interfaces", "formula": "Al32Ca21Ga120H18N120O78", "method": "Quenched from the melt with the learned potential PET-MAD, and partly relaxed in r²SCAN with the channel's inner planes held. The barriers use this stack's line-up, HSE06 edges for the channel, and dielectric-dependent PBE0 edges for the vibrating glass. The channel is two mirrored halves, whose backs are capped with hydrogen and face each other across a gap.", "check_against_measurements": {"summary": "Barriers for holes were compared with 18 photoemission values from three groups, mostly of simple oxides on GaN. A change of insulator within one group's values was 0.63 eV off, against 1.03 eV for predicting no change, but among the metal oxides alone it was hardly better than predicting no change. Barriers for electrons failed the same check (1.6 eV off, no better than no change), and oxynitrides, the interface's own dipole and the other properties are unchecked.", "properties": {"barrier for holes": {"bar": "missed, with an error in a change of 0.63 eV, where 0.5 was allowed and predicting no change gives 1.03", "least_change_taken_as_resolved": "0.65 eV"}}, "failed": {"barrier for electrons": "an error in a change of 1.63 eV, against a bar of 0.50 and 1.60 for predicting no change"}}, "known_limit": "Against 12 measured cases on GaN and SiC, ten of this method's conduction edges were within about 0.8 eV, as often high as low. MgO's was about 3 eV too low, and that of an oxide of Al and Ti 1.5 eV too high. So a change in the barrier for electrons between insulators was no better than predicting none.", "caveats": ["By our own rule, a cell is partly crystallised if its cations' strongest Bragg peak is over half a perfect crystal's. Glassy ones have 0.15 to 0.4 of it, and some lie between.", "The hybrid's gaps of these glasses can miss those of real films by about 2 eV either way. Silica's is 9.9 eV against a measured 8.9 (Afanas'ev and Stesmans, 2000), and MgO's barriers on GaN are 2.3 eV for holes and 0.1 for electrons, against a measured 1.2 and 2.8 (Supardan and colleagues, 2019)."], "against_photoemission": "This very pair wasn't compared. In the check's Al₂O₃ on GaN, the insulator's conduction edge over the channel's valence edge is 0.13 eV above the median of 3 series of measurements (whose values span 0.8 eV), and the barrier for holes is within 0.1 eV of the median of 2 series of measurements (whose values span 0.8 eV). In the check's Al₀.₆₄Ti₀.₃₆O₁.₆₈ on GaN, the insulator's conduction edge over the channel's valence edge is 1.55 eV above one group's measured value, and the barrier for holes is 0.66 eV above one group's measured value. This design may miss by another amount.", "quench_ps": 13.8, "partly_crystallised": false, "strongest_bragg_peak_of_the_cations": 0.339, "barriers_ev": {"electrons": 2.303, "holes": 1.06}, "r2scan_gap_at_one_k_point_ev": 2.214, "largest_force_left_ev_angstrom": 0.037, "structure_from_learned_potential": {"lattice_angstrom": [[9.567, 5.524, 0.0], [-9.567, 5.524, 0.0], [0.0, 0.0, 48.031]], "sites_fractional": [["Ga", 0.9972, 0.498, 0.5848], ["Ga", 0.169, 0.8369, 0.5836], ["Ga", 0.005, 0.9997, 0.5854], ["Ga", 0.1723, 0.3326, 0.5856], ["Ga", 0.3389, 0.6603, 0.5856], ["Ga", 0.3353, 0.1667, 0.5833], ["Ga", 0.5055, 0.4989, 0.5812], ["Ga", 0.6701, 0.8302, 0.5849], ["Ga", 0.5029, 0.0026, 0.5838], ["Ga", 0.6678, 0.3324, 0.583], ["Ga", 0.8333, 0.6619, 0.5824], ["Ga", 0.8319, 0.1684, 0.5858], ["N", 0.171, 0.666, 0.573], ["N", 0.3355, 0.0003, 0.5701], ["N", 0.168, 0.1663, 0.5709], ["N", 0.3357, 0.4972, 0.5703], ["N", 0.5018, 0.8317, 0.5723], ["N", 0.5017, 0.3309, 0.5696], ["N", 0.6698, 0.6673, 0.5694], ["N", 0.8363, 0.0014, 0.5726], ["N", 0.6688, 0.1669, 0.5701], ["N", 0.8342, 0.4969, 0.5695], ["N", 0.9997, 0.8315, 0.5708], ["N", 0.0039, 0.3329, 0.5725], ["Ga", 0.1674, 0.6664, 0.531], ["Ga", 0.3338, 0.0002, 0.5298], ["Ga", 0.1666, 0.1668, 0.5303], ["Ga", 0.3329, 0.4995, 0.5299], ["Ga", 0.5002, 0.8329, 0.5308], ["Ga", 0.5003, 0.3326, 0.5294], ["Ga", 0.6673, 0.6674, 0.5294], ["Ga", 0.8339, 0.0005, 0.5311], ["Ga", 0.6672, 0.1667, 0.5299], ["Ga", 0.8335, 0.4994, 0.5295], ["Ga", 0.0, 0.8336, 0.5301], ["Ga", 0.0005, 0.333, 0.531], ["N", 0.0, 0.5, 0.5168], ["N", 0.1667, 0.8333, 0.5168], ["N", 0.0, 0.0, 0.5168], ["N", 0.1667, 0.3333, 0.5168], ["N", 0.3333, 0.6667, 0.5168], ["N", 0.3333, 0.1667, 0.5168], ["N", 0.5, 0.5, 0.5168], ["N", 0.6667, 0.8333, 0.5168], ["N", 0.5, 0.0, 0.5168], ["N", 0.6667, 0.3333, 0.5168], ["N", 0.8333, 0.6667, 0.5168], ["N", 0.8333, 0.1667, 0.5168], ["Ga", 0.0, 0.5, 0.476], ["Ga", 0.1667, 0.8333, 0.476], ["Ga", 0.0, 0.0, 0.476], ["Ga", 0.1667, 0.3333, 0.476], ["Ga", 0.3333, 0.6667, 0.476], ["Ga", 0.3333, 0.1667, 0.476], ["Ga", 0.5, 0.5, 0.476], ["Ga", 0.6667, 0.8333, 0.476], ["Ga", 0.5, 0.0, 0.476], ["Ga", 0.6667, 0.3333, 0.476], ["Ga", 0.8333, 0.6667, 0.476], ["Ga", 0.8333, 0.1667, 0.476], ["N", 0.1667, 0.6667, 0.4627], ["N", 0.3333, 1.0, 0.4627], ["N", 0.1667, 0.1667, 0.4627], ["N", 0.3333, 0.5, 0.4627], ["N", 0.5, 0.8333, 0.4627], ["N", 0.5, 0.3333, 0.4627], ["N", 0.6667, 0.6667, 0.4627], ["N", 0.8333, 1.0, 0.4627], ["N", 0.6667, 0.1667, 0.4627], ["N", 0.8333, 0.5, 0.4627], ["N", 0.0, 0.8333, 0.4627], ["N", 1.0, 0.3333, 0.4627], ["Ga", 0.1667, 0.6667, 0.4219], ["Ga", 0.3333, 1.0, 0.4219], ["Ga", 0.1667, 0.1667, 0.4219], ["Ga", 0.3333, 0.5, 0.4219], ["Ga", 0.5, 0.8333, 0.4219], ["Ga", 0.5, 0.3333, 0.4219], ["Ga", 0.6667, 0.6667, 0.4219], ["Ga", 0.8333, 1.0, 0.4219], ["Ga", 0.6667, 0.1667, 0.4219], ["Ga", 0.8333, 0.5, 0.4219], ["Ga", 0.0, 0.8333, 0.4219], ["Ga", 1.0, 0.3333, 0.4219], ["N", 0.0, 0.5, 0.4086], ["N", 0.1667, 0.8333, 0.4086], ["N", 0.0, 0.0, 0.4086], ["N", 0.1667, 0.3333, 0.4086], ["N", 0.3333, 0.6667, 0.4086], ["N", 0.3333, 0.1667, 0.4086], ["N", 0.5, 0.5, 0.4086], ["N", 0.6667, 0.8333, 0.4086], ["N", 0.5, 0.0, 0.4086], ["N", 0.6667, 0.3333, 0.4086], ["N", 0.8333, 0.6667, 0.4086], ["N", 0.8333, 0.1667, 0.4086], ["Ga", 0.0, 0.5, 0.3679], ["Ga", 0.1667, 0.8333, 0.3679], ["Ga", 0.0, 0.0, 0.3679], ["Ga", 0.1667, 0.3333, 0.3679], ["Ga", 0.3333, 0.6667, 0.3679], ["Ga", 0.3333, 0.1667, 0.3679], ["Ga", 0.5, 0.5, 0.3679], ["Ga", 0.6667, 0.8333, 0.3679], ["Ga", 0.5, 0.0, 0.3679], ["Ga", 0.6667, 0.3333, 0.3679], ["Ga", 0.8333, 0.6667, 0.3679], ["Ga", 0.8333, 0.1667, 0.3679], ["N", 0.1667, 0.6667, 0.3545], ["N", 0.3333, 1.0, 0.3545], ["N", 0.1667, 0.1667, 0.3545], ["N", 0.3333, 0.5, 0.3545], ["N", 0.5, 0.8333, 0.3545], ["N", 0.5, 0.3333, 0.3545], ["N", 0.6667, 0.6667, 0.3545], ["N", 0.8333, 1.0, 0.3545], ["N", 0.6667, 0.1667, 0.3545], ["N", 0.8333, 0.5, 0.3545], ["N", 0.0, 0.8333, 0.3545], ["N", 1.0, 0.3333, 0.3545], ["H", 0.3333, 1.0, 0.3333], ["H", 0.1667, 0.1667, 0.3333], ["H", 0.3333, 0.5, 0.3333], ["H", 0.5, 0.8333, 0.3333], ["H", 0.6667, 0.6667, 0.3333], ["H", 0.6667, 0.1667, 0.3333], ["H", 0.8333, 0.5, 0.3333], ["H", 0.0, 0.8333, 0.3333], ["H", 1.0, 0.3333, 0.3333], ["Ga", 0.001, 0.5014, 0.0068], ["Ga", 0.1703, 0.8385, 0.0003], ["Ga", 0.0031, 0.0028, 0.0003], ["Ga", 0.1731, 0.3344, 0.9992], ["Ga", 0.3323, 0.6663, 0.9989], ["Ga", 0.336, 0.1684, 0.0006], ["Ga", 0.5053, 0.5056, 0.0001], ["Ga", 0.6708, 0.8357, 0.0001], ["Ga", 0.5018, 0.0053, 0.002], ["Ga", 0.6749, 0.3375, 0.9955], ["Ga", 0.8357, 0.6685, 0.9997], ["Ga", 0.8309, 0.1653, 0.9997], ["N", 0.1684, 0.6691, 0.0137], ["N", 0.3339, 0.0035, 0.0152], ["N", 0.1691, 0.1689, 0.0136], ["N", 0.3354, 0.5011, 0.0133], ["N", 0.5006, 0.8331, 0.0121], ["N", 0.5058, 0.337, 0.0112], ["N", 0.6693, 0.6695, 0.014], ["N", 0.8361, 0.0016, 0.0138], ["N", 0.671, 0.1728, 0.0138], ["N", 0.8352, 0.5022, 0.0138], ["N", 0.0017, 0.8358, 0.0129], ["N", 0.0039, 0.3335, 0.0118], ["Ga", 0.1687, 0.6688, 0.0548], ["Ga", 0.3334, 0.0007, 0.0548], ["Ga", 0.1672, 0.1667, 0.0541], ["Ga", 0.3339, 0.5001, 0.0538], ["Ga", 0.5004, 0.8332, 0.0536], ["Ga", 0.5015, 0.3338, 0.053], ["Ga", 0.6669, 0.6671, 0.0542], ["Ga", 0.8336, 0.9998, 0.0541], ["Ga", 0.6675, 0.1684, 0.0538], ["Ga", 0.8311, 0.4997, 0.0545], ["Ga", 0.0001, 0.8336, 0.0537], ["Ga", 0.0005, 0.3313, 0.0543], ["N", 0.0, 0.5, 0.0674], ["N", 0.1667, 0.8333, 0.0674], ["N", 0.0, 0.0, 0.0674], ["N", 0.1667, 0.3333, 0.0674], ["N", 0.3333, 0.6667, 0.0674], ["N", 0.3333, 0.1667, 0.0674], ["N", 0.5, 0.5, 0.0674], ["N", 0.6667, 0.8333, 0.0674], ["N", 0.5, 0.0, 0.0674], ["N", 0.6667, 0.3333, 0.0674], ["N", 0.8333, 0.6667, 0.0674], ["N", 0.8333, 0.1667, 0.0674], ["Ga", 0.0, 0.5, 0.1081], ["Ga", 0.1667, 0.8333, 0.1081], ["Ga", 0.0, 0.0, 0.1081], ["Ga", 0.1667, 0.3333, 0.1081], ["Ga", 0.3333, 0.6667, 0.1081], ["Ga", 0.3333, 0.1667, 0.1081], ["Ga", 0.5, 0.5, 0.1081], ["Ga", 0.6667, 0.8333, 0.1081], ["Ga", 0.5, 0.0, 0.1081], ["Ga", 0.6667, 0.3333, 0.1081], ["Ga", 0.8333, 0.6667, 0.1081], ["Ga", 0.8333, 0.1667, 0.1081], ["N", 0.1667, 0.6667, 0.1215], ["N", 0.3333, 1.0, 0.1215], ["N", 0.1667, 0.1667, 0.1215], ["N", 0.3333, 0.5, 0.1215], ["N", 0.5, 0.8333, 0.1215], ["N", 0.5, 0.3333, 0.1215], ["N", 0.6667, 0.6667, 0.1215], ["N", 0.8333, 1.0, 0.1215], ["N", 0.6667, 0.1667, 0.1215], ["N", 0.8333, 0.5, 0.1215], ["N", 0.0, 0.8333, 0.1215], ["N", 1.0, 0.3333, 0.1215], ["Ga", 0.1667, 0.6667, 0.1622], ["Ga", 0.3333, 1.0, 0.1622], ["Ga", 0.1667, 0.1667, 0.1622], ["Ga", 0.3333, 0.5, 0.1622], ["Ga", 0.5, 0.8333, 0.1622], ["Ga", 0.5, 0.3333, 0.1622], ["Ga", 0.6667, 0.6667, 0.1622], ["Ga", 0.8333, 1.0, 0.1622], ["Ga", 0.6667, 0.1667, 0.1622], ["Ga", 0.8333, 0.5, 0.1622], ["Ga", 0.0, 0.8333, 0.1622], ["Ga", 1.0, 0.3333, 0.1622], ["N", 0.0, 0.5, 0.1755], ["N", 0.1667, 0.8333, 0.1755], ["N", 0.0, 0.0, 0.1755], ["N", 0.1667, 0.3333, 0.1755], ["N", 0.3333, 0.6667, 0.1755], ["N", 0.3333, 0.1667, 0.1755], ["N", 0.5, 0.5, 0.1755], ["N", 0.6667, 0.8333, 0.1755], ["N", 0.5, 0.0, 0.1755], ["N", 0.6667, 0.3333, 0.1755], ["N", 0.8333, 0.6667, 0.1755], ["N", 0.8333, 0.1667, 0.1755], ["Ga", 0.0, 0.5, 0.2163], ["Ga", 0.1667, 0.8333, 0.2163], ["Ga", 0.0, 0.0, 0.2163], ["Ga", 0.1667, 0.3333, 0.2163], ["Ga", 0.3333, 0.6667, 0.2163], ["Ga", 0.3333, 0.1667, 0.2163], ["Ga", 0.5, 0.5, 0.2163], ["Ga", 0.6667, 0.8333, 0.2163], ["Ga", 0.5, 0.0, 0.2163], ["Ga", 0.6667, 0.3333, 0.2163], ["Ga", 0.8333, 0.6667, 0.2163], ["Ga", 0.8333, 0.1667, 0.2163], ["N", 0.1667, 0.6667, 0.2296], ["N", 0.3333, 1.0, 0.2296], ["N", 0.1667, 0.1667, 0.2296], ["N", 0.3333, 0.5, 0.2296], ["N", 0.5, 0.8333, 0.2296], ["N", 0.5, 0.3333, 0.2296], ["N", 0.6667, 0.6667, 0.2296], ["N", 0.8333, 1.0, 0.2296], ["N", 0.6667, 0.1667, 0.2296], ["N", 0.8333, 0.5, 0.2296], ["N", 0.0, 0.8333, 0.2296], ["N", 1.0, 0.3333, 0.2296], ["H", 0.3333, 1.0, 0.2509], ["H", 0.1667, 0.1667, 0.2509], ["H", 0.3333, 0.5, 0.2509], ["H", 0.5, 0.8333, 0.2509], ["H", 0.6667, 0.6667, 0.2509], ["H", 0.6667, 0.1667, 0.2509], ["H", 0.8333, 0.5, 0.2509], ["H", 0.0, 0.8333, 0.2509], ["H", 1.0, 0.3333, 0.2509], ["Ca", 0.659, 0.1605, 0.9367], ["Ca", 0.8498, 0.0108, 0.6481], ["O", 0.9247, 0.9232, 0.8085], ["O", 0.885, 0.5252, 0.7145], ["O", 0.0026, 0.7362, 0.7628], ["O", 0.3454, 0.8801, 0.6641], ["Al", 0.8338, 0.8109, 0.6956], ["O", 0.3677, 0.3434, 0.661], ["O", 0.1253, 0.3206, 0.7487], ["O", 0.2124, 0.3324, 0.9601], ["Al", 0.0744, 0.6906, 0.8782], ["O", 0.319, 0.2365, 0.8556], ["O", 0.4859, 0.4052, 0.7188], ["O", 0.6644, 0.3351, 0.6221], ["O", 0.7085, 0.8405, 0.9613], ["O", 0.1293, 0.8392, 0.8573], ["O", 0.177, 0.8645, 0.6218], ["Ca", 0.2369, 0.7422, 0.9281], ["Ca", 0.9557, 0.8912, 0.8956], ["Al", 0.8414, 0.6443, 0.7395], ["O", 0.778, 0.0635, 0.8404], ["O", 0.1942, 0.6336, 0.8863], ["O", 0.0298, 0.0057, 0.6237], ["Ca", 0.4221, 0.0354, 0.7002], ["Al", 0.3378, 0.0096, 0.9496], ["O", 0.5193, 0.4969, 0.6199], ["O", 0.287, 0.0023, 0.7964], ["Al", 0.2675, 0.0971, 0.7688], ["O", 0.8528, 0.8083, 0.6598], ["Al", 0.6579, 0.2733, 0.8674], ["O", 0.9974, 0.6881, 0.6626], ["Al", 0.7015, 0.5761, 0.7885], ["O", 0.1657, 0.7329, 0.7175], ["O", 0.8254, 0.5982, 0.8136], ["Al", 0.3449, 0.0151, 0.6423], ["Ca", 0.3241, 0.41, 0.8263], ["O", 0.2697, 0.9947, 0.739], ["O", 0.7034, 0.6567, 0.7111], ["O", 0.3658, 0.9851, 0.9153], ["O", 0.0108, 0.0383, 0.9613], ["Al", 0.037, 0.6276, 0.6934], ["Ca", 0.8907, 0.1865, 0.8813], ["Ca", 0.4544, 0.9922, 0.7662], ["O", 0.6671, 0.0541, 0.6693], ["O", 0.5097, 0.5488, 0.9615], ["O", 0.5013, 0.1752, 0.6605], ["Al", 0.5075, 0.325, 0.6429], ["O", 0.3456, 0.6288, 0.6247], ["Al", 0.6815, 0.6581, 0.6398], ["Al", 0.7975, 0.3458, 0.7023], ["Al", 0.7143, 0.0523, 0.7043], ["O", 0.992, 0.2013, 0.8024], ["O", 0.9745, 0.4997, 0.6228], ["Al", 0.8437, 0.007, 0.9475], ["O", 0.812, 0.654, 0.9627], ["O", 0.0134, 0.0718, 0.8595], ["Ca", 0.2044, 0.5498, 0.7274], ["O", 0.0783, 0.0461, 0.7609], ["Al", 0.6812, 0.6761, 0.9473], ["O", 0.4888, 0.0298, 0.9655], ["Al", 0.6811, 0.1349, 0.8274], ["Al", 0.2602, 0.5211, 0.8817], ["Al", 0.564, 0.5184, 0.6904], ["Al", 0.9263, 0.0602, 0.8275], ["Ca", 0.459, 0.2317, 0.8138], ["O", 0.2964, 0.6244, 0.9617], ["O", 0.1343, 0.3425, 0.8752], ["Al", 0.7999, 0.4912, 0.8415], ["O", 0.6359, 0.118, 0.7928], ["Ca", 0.1823, 0.6789, 0.6429], ["O", 0.3068, 0.1452, 0.9613], ["Al", 0.6595, 0.1758, 0.6439], ["Ca", 0.5101, 0.8342, 0.6507], ["Ca", 0.6188, 0.7959, 0.7398], ["Ca", 0.0605, 0.8187, 0.8121], ["Al", 0.8247, 0.4975, 0.6416], ["O", 0.352, 0.5141, 0.912], ["O", 0.1991, 0.8542, 0.9634], ["O", 0.8541, 0.2242, 0.7136], ["O", 0.3922, 0.5678, 0.8571], ["Ca", 0.3944, 0.4397, 0.7588], ["O", 0.0354, 0.7325, 0.9114], ["O", 0.1943, 0.0196, 0.6627], ["O", 0.52, 0.6207, 0.666], ["O", 0.5373, 0.1178, 0.8496], ["Ca", 0.8268, 0.1955, 0.7661], ["O", 0.3471, 0.1755, 0.6219], ["Al", 0.1963, 0.1795, 0.6482], ["O", 0.7768, 0.318, 0.837], ["O", 0.9137, 0.556, 0.8686], ["Ca", 0.8307, 0.5348, 0.9219], ["O", 0.8177, 0.136, 0.9624], ["O", 0.7151, 0.3562, 0.959], ["O", 0.5056, 0.0239, 0.6218], ["O", 0.4554, 0.2217, 0.7632], ["O", 0.1682, 0.134, 0.909], ["O", 0.7393, 0.2668, 0.897], ["O", 0.9661, 0.8207, 0.7169], ["O", 0.7663, 0.7317, 0.7662], ["Ca", 0.0186, 0.1387, 0.7157], ["Ca", 0.3231, 0.0265, 0.8724], ["Al", 0.1036, 0.2082, 0.7765], ["O", 0.6726, 0.8054, 0.6231], ["Al", 0.5746, 0.3393, 0.7391], ["O", 0.8047, 0.3518, 0.6654], ["O", 0.6328, 0.4147, 0.8598], ["O", 0.1107, 0.5254, 0.6818], ["O", 0.403, 0.6347, 0.7481], ["O", 0.5283, 0.4828, 0.7996], ["Al", 0.1728, 0.1652, 0.9447], ["Al", 0.0411, 0.8657, 0.6464], ["Al", 0.1143, 0.836, 0.7356], ["O", 0.7956, 0.9467, 0.7], ["Ca", 0.5342, 0.5279, 0.8826], ["O", 0.6327, 0.2559, 0.7173], ["O", 0.5691, 0.9717, 0.7263], ["O", 0.0586, 0.1777, 0.6693], ["O", 0.8105, 0.1732, 0.6239], ["O", 0.8105, 0.6323, 0.6204], ["Al", 0.3751, 0.4884, 0.6398], ["O", 0.6601, 0.4927, 0.662], ["O", 0.8513, 0.0149, 0.9121], ["Ca", 0.0074, 0.3423, 0.6519], ["O", 0.821, 0.0009, 0.7569], ["Al", 0.341, 0.5052, 0.9474], ["O", 0.2669, 0.2481, 0.7891], ["Al", 0.1704, 0.2036, 0.8751], ["Al", 0.8974, 0.913, 0.7725], ["O", 0.7083, 0.6562, 0.9124], ["O", 0.2027, 0.34, 0.6245], ["O", 0.712, 0.4841, 0.7577]]}, "structure_after_r2scan": {"lattice_angstrom": [[9.567, 5.524, 0.0], [-9.567, 5.524, 0.0], [0.0, 0.0, 48.031]], "sites_fractional": [["Ga", 0.9929, 0.4961, 0.5851], ["Ga", 0.1647, 0.8351, 0.5837], ["Ga", 0.0003, 0.9972, 0.5854], ["Ga", 0.1681, 0.3306, 0.5857], ["Ga", 0.3341, 0.6585, 0.5857], ["Ga", 0.3314, 0.1651, 0.5834], ["Ga", 0.5015, 0.4972, 0.5812], ["Ga", 0.6658, 0.8281, 0.585], ["Ga", 0.4988, 0.0011, 0.5839], ["Ga", 0.6639, 0.3306, 0.5832], ["Ga", 0.829, 0.66, 0.5826], ["Ga", 0.8275, 0.1665, 0.5859], ["N", 0.1669, 0.6645, 0.573], ["N", 0.3315, 0.9987, 0.5701], ["N", 0.1642, 0.1643, 0.571], ["N", 0.332, 0.4956, 0.5704], ["N", 0.498, 0.8302, 0.5723], ["N", 0.4983, 0.3294, 0.5696], ["N", 0.666, 0.6655, 0.5695], ["N", 0.8322, 0.9996, 0.5726], ["N", 0.665, 0.1655, 0.5701], ["N", 0.8304, 0.4953, 0.5696], ["N", 0.9958, 0.8295, 0.5707], ["N", 0.0002, 0.3314, 0.5726], ["Ga", 0.1669, 0.6663, 0.5312], ["Ga", 0.3334, 0.0001, 0.53], ["Ga", 0.1662, 0.1666, 0.5305], ["Ga", 0.3324, 0.4993, 0.53], ["Ga", 0.4997, 0.8328, 0.531], ["Ga", 0.4999, 0.3324, 0.5295], ["Ga", 0.667, 0.6673, 0.5295], ["Ga", 0.8334, 0.0003, 0.5312], ["Ga", 0.6669, 0.1666, 0.53], ["Ga", 0.8331, 0.4993, 0.5297], ["Ga", 0.9995, 0.8333, 0.5302], ["Ga", 0.0, 0.3328, 0.5312], ["N", 0.0, 0.5, 0.5168], ["N", 0.1667, 0.8333, 0.5168], ["N", 0.0, 0.0, 0.5168], ["N", 0.1667, 0.3333, 0.5168], ["N", 0.3333, 0.6667, 0.5168], ["N", 0.3333, 0.1667, 0.5168], ["N", 0.5, 0.5, 0.5168], ["N", 0.6667, 0.8333, 0.5168], ["N", 0.5, 0.0, 0.5168], ["N", 0.6667, 0.3333, 0.5168], ["N", 0.8333, 0.6667, 0.5168], ["N", 0.8333, 0.1667, 0.5168], ["Ga", 0.0, 0.5, 0.476], ["Ga", 0.1667, 0.8333, 0.476], ["Ga", 0.0, 0.0, 0.476], ["Ga", 0.1667, 0.3333, 0.476], ["Ga", 0.3333, 0.6667, 0.476], ["Ga", 0.3333, 0.1667, 0.476], ["Ga", 0.5, 0.5, 0.476], ["Ga", 0.6667, 0.8333, 0.476], ["Ga", 0.5, 0.0, 0.476], ["Ga", 0.6667, 0.3333, 0.476], ["Ga", 0.8333, 0.6667, 0.476], ["Ga", 0.8333, 0.1667, 0.476], ["N", 0.1667, 0.6667, 0.4627], ["N", 0.3333, 1.0, 0.4627], ["N", 0.1667, 0.1667, 0.4627], ["N", 0.3333, 0.5, 0.4627], ["N", 0.5, 0.8333, 0.4627], ["N", 0.5, 0.3333, 0.4627], ["N", 0.6667, 0.6667, 0.4627], ["N", 0.8333, 1.0, 0.4627], ["N", 0.6667, 0.1667, 0.4627], ["N", 0.8333, 0.5, 0.4627], ["N", 0.0, 0.8333, 0.4627], ["N", 1.0, 0.3333, 0.4627], ["Ga", 0.1667, 0.6667, 0.4219], ["Ga", 0.3333, 1.0, 0.4219], ["Ga", 0.1667, 0.1667, 0.4219], ["Ga", 0.3333, 0.5, 0.4219], ["Ga", 0.5, 0.8333, 0.4219], ["Ga", 0.5, 0.3333, 0.4219], ["Ga", 0.6667, 0.6667, 0.4219], ["Ga", 0.8333, 1.0, 0.4219], ["Ga", 0.6667, 0.1667, 0.4219], ["Ga", 0.8333, 0.5, 0.4219], ["Ga", 0.0, 0.8333, 0.4219], ["Ga", 1.0, 0.3333, 0.4219], ["N", 0.0, 0.5, 0.4086], ["N", 0.1667, 0.8333, 0.4086], ["N", 0.0, 0.0, 0.4086], ["N", 0.1667, 0.3333, 0.4086], ["N", 0.3333, 0.6667, 0.4086], ["N", 0.3333, 0.1667, 0.4086], ["N", 0.5, 0.5, 0.4086], ["N", 0.6667, 0.8333, 0.4086], ["N", 0.5, 0.0, 0.4086], ["N", 0.6667, 0.3333, 0.4086], ["N", 0.8333, 0.6667, 0.4086], ["N", 0.8333, 0.1667, 0.4086], ["Ga", 0.0, 0.5, 0.3679], ["Ga", 0.1667, 0.8333, 0.3679], ["Ga", 0.0, 0.0, 0.3679], ["Ga", 0.1667, 0.3333, 0.3679], ["Ga", 0.3333, 0.6667, 0.3679], ["Ga", 0.3333, 0.1667, 0.3679], ["Ga", 0.5, 0.5, 0.3679], ["Ga", 0.6667, 0.8333, 0.3679], ["Ga", 0.5, 0.0, 0.3679], ["Ga", 0.6667, 0.3333, 0.3679], ["Ga", 0.8333, 0.6667, 0.3679], ["Ga", 0.8333, 0.1667, 0.3679], ["N", 0.1667, 0.6667, 0.3545], ["N", 0.3333, 1.0, 0.3545], ["N", 0.1667, 0.1667, 0.3545], ["N", 0.3333, 0.5, 0.3545], ["N", 0.5, 0.8333, 0.3545], ["N", 0.5, 0.3333, 0.3545], ["N", 0.6667, 0.6667, 0.3545], ["N", 0.8333, 1.0, 0.3545], ["N", 0.6667, 0.1667, 0.3545], ["N", 0.8333, 0.5, 0.3545], ["N", 0.0, 0.8333, 0.3545], ["N", 1.0, 0.3333, 0.3545], ["H", 0.3333, 1.0, 0.3333], ["H", 0.1667, 0.1667, 0.3333], ["H", 0.3333, 0.5, 0.3333], ["H", 0.5, 0.8333, 0.3333], ["H", 0.6667, 0.6667, 0.3333], ["H", 0.6667, 0.1667, 0.3333], ["H", 0.8333, 0.5, 0.3333], ["H", 0.0, 0.8333, 0.3333], ["H", 1.0, 0.3333, 0.3333], ["Ga", 0.0008, 0.502, 0.0063], ["Ga", 0.1693, 0.8383, 0.0003], ["Ga", 0.0025, 0.0037, 1.0], ["Ga", 0.1729, 0.335, 0.9989], ["Ga", 0.3311, 0.6666, 0.9988], ["Ga", 0.3348, 0.1684, 0.0001], ["Ga", 0.5044, 0.5065, 0.9996], ["Ga", 0.6703, 0.8362, 0.0003], ["Ga", 0.5007, 0.0058, 0.0016], ["Ga", 0.6741, 0.3382, 0.9954], ["Ga", 0.8343, 0.6682, 0.9992], ["Ga", 0.8302, 0.1657, 0.9998], ["N", 0.168, 0.6696, 0.0138], ["N", 0.3333, 0.0044, 0.015], ["N", 0.1687, 0.1696, 0.0134], ["N", 0.3349, 0.5014, 0.0131], ["N", 0.5001, 0.8339, 0.012], ["N", 0.5045, 0.3375, 0.0109], ["N", 0.6683, 0.6696, 0.0139], ["N", 0.8359, 0.0021, 0.0139], ["N", 0.67, 0.1729, 0.0136], ["N", 0.8349, 0.5027, 0.0136], ["N", 0.0005, 0.8361, 0.0127], ["N", 0.0038, 0.3341, 0.0117], ["Ga", 0.1686, 0.6688, 0.0547], ["Ga", 0.3334, 0.001, 0.0546], ["Ga", 0.1671, 0.1668, 0.0539], ["Ga", 0.3339, 0.5001, 0.0537], ["Ga", 0.5003, 0.8334, 0.0534], ["Ga", 0.5012, 0.3339, 0.0527], ["Ga", 0.6667, 0.6671, 0.054], ["Ga", 0.8336, 0.9999, 0.0541], ["Ga", 0.6672, 0.1683, 0.0537], ["Ga", 0.8311, 0.4999, 0.0543], ["Ga", 0.9997, 0.8337, 0.0535], ["Ga", 0.0006, 0.3315, 0.0541], ["N", 0.0, 0.5, 0.0674], ["N", 0.1667, 0.8333, 0.0674], ["N", 0.0, 0.0, 0.0674], ["N", 0.1667, 0.3333, 0.0674], ["N", 0.3333, 0.6667, 0.0674], ["N", 0.3333, 0.1667, 0.0674], ["N", 0.5, 0.5, 0.0674], ["N", 0.6667, 0.8333, 0.0674], ["N", 0.5, 0.0, 0.0674], ["N", 0.6667, 0.3333, 0.0674], ["N", 0.8333, 0.6667, 0.0674], ["N", 0.8333, 0.1667, 0.0674], ["Ga", 0.0, 0.5, 0.1081], ["Ga", 0.1667, 0.8333, 0.1081], ["Ga", 0.0, 0.0, 0.1081], ["Ga", 0.1667, 0.3333, 0.1081], ["Ga", 0.3333, 0.6667, 0.1081], ["Ga", 0.3333, 0.1667, 0.1081], ["Ga", 0.5, 0.5, 0.1081], ["Ga", 0.6667, 0.8333, 0.1081], ["Ga", 0.5, 0.0, 0.1081], ["Ga", 0.6667, 0.3333, 0.1081], ["Ga", 0.8333, 0.6667, 0.1081], ["Ga", 0.8333, 0.1667, 0.1081], ["N", 0.1667, 0.6667, 0.1215], ["N", 0.3333, 1.0, 0.1215], ["N", 0.1667, 0.1667, 0.1215], ["N", 0.3333, 0.5, 0.1215], ["N", 0.5, 0.8333, 0.1215], ["N", 0.5, 0.3333, 0.1215], ["N", 0.6667, 0.6667, 0.1215], ["N", 0.8333, 1.0, 0.1215], ["N", 0.6667, 0.1667, 0.1215], ["N", 0.8333, 0.5, 0.1215], ["N", 0.0, 0.8333, 0.1215], ["N", 1.0, 0.3333, 0.1215], ["Ga", 0.1667, 0.6667, 0.1622], ["Ga", 0.3333, 1.0, 0.1622], ["Ga", 0.1667, 0.1667, 0.1622], ["Ga", 0.3333, 0.5, 0.1622], ["Ga", 0.5, 0.8333, 0.1622], ["Ga", 0.5, 0.3333, 0.1622], ["Ga", 0.6667, 0.6667, 0.1622], ["Ga", 0.8333, 1.0, 0.1622], ["Ga", 0.6667, 0.1667, 0.1622], ["Ga", 0.8333, 0.5, 0.1622], ["Ga", 0.0, 0.8333, 0.1622], ["Ga", 1.0, 0.3333, 0.1622], ["N", 0.0, 0.5, 0.1755], ["N", 0.1667, 0.8333, 0.1755], ["N", 0.0, 0.0, 0.1755], ["N", 0.1667, 0.3333, 0.1755], ["N", 0.3333, 0.6667, 0.1755], ["N", 0.3333, 0.1667, 0.1755], ["N", 0.5, 0.5, 0.1755], ["N", 0.6667, 0.8333, 0.1755], ["N", 0.5, 0.0, 0.1755], ["N", 0.6667, 0.3333, 0.1755], ["N", 0.8333, 0.6667, 0.1755], ["N", 0.8333, 0.1667, 0.1755], ["Ga", 0.0, 0.5, 0.2163], ["Ga", 0.1667, 0.8333, 0.2163], ["Ga", 0.0, 0.0, 0.2163], ["Ga", 0.1667, 0.3333, 0.2163], ["Ga", 0.3333, 0.6667, 0.2163], ["Ga", 0.3333, 0.1667, 0.2163], ["Ga", 0.5, 0.5, 0.2163], ["Ga", 0.6667, 0.8333, 0.2163], ["Ga", 0.5, 0.0, 0.2163], ["Ga", 0.6667, 0.3333, 0.2163], ["Ga", 0.8333, 0.6667, 0.2163], ["Ga", 0.8333, 0.1667, 0.2163], ["N", 0.1667, 0.6667, 0.2296], ["N", 0.3333, 1.0, 0.2296], ["N", 0.1667, 0.1667, 0.2296], ["N", 0.3333, 0.5, 0.2296], ["N", 0.5, 0.8333, 0.2296], ["N", 0.5, 0.3333, 0.2296], ["N", 0.6667, 0.6667, 0.2296], ["N", 0.8333, 1.0, 0.2296], ["N", 0.6667, 0.1667, 0.2296], ["N", 0.8333, 0.5, 0.2296], ["N", 0.0, 0.8333, 0.2296], ["N", 1.0, 0.3333, 0.2296], ["H", 0.3333, 1.0, 0.2509], ["H", 0.1667, 0.1667, 0.2509], ["H", 0.3333, 0.5, 0.2509], ["H", 0.5, 0.8333, 0.2509], ["H", 0.6667, 0.6667, 0.2509], ["H", 0.6667, 0.1667, 0.2509], ["H", 0.8333, 0.5, 0.2509], ["H", 0.0, 0.8333, 0.2509], ["H", 1.0, 0.3333, 0.2509], ["Ca", 0.6568, 0.1593, 0.9366], ["Ca", 0.8388, 0.0063, 0.6485], ["O", 0.8996, 0.918, 0.8089], ["O", 0.8671, 0.5188, 0.7145], ["O", 0.9825, 0.7265, 0.7632], ["O", 0.3355, 0.877, 0.664], ["Al", 0.8173, 0.8052, 0.696], ["O", 0.3595, 0.3409, 0.6612], ["O", 0.1046, 0.3152, 0.7489], ["O", 0.2104, 0.3329, 0.9596], ["Al", 0.0608, 0.6903, 0.8784], ["O", 0.3005, 0.2317, 0.8544], ["O", 0.4682, 0.3992, 0.7184], ["O", 0.6558, 0.3317, 0.6222], ["O", 0.7071, 0.842, 0.9615], ["O", 0.1075, 0.8412, 0.8587], ["O", 0.1682, 0.8608, 0.6219], ["Ca", 0.2268, 0.7381, 0.9277], ["Ca", 0.9441, 0.8852, 0.895], ["Al", 0.8223, 0.6389, 0.7397], ["O", 0.7586, 0.0625, 0.841], ["O", 0.1815, 0.633, 0.8856], ["O", 0.0172, 0.9985, 0.6237], ["Ca", 0.4006, 0.0281, 0.7005], ["Al", 0.3327, 0.0066, 0.9492], ["O", 0.51, 0.4928, 0.6198], ["O", 0.2653, 0.9969, 0.7968], ["Al", 0.2453, 0.0909, 0.769], ["O", 0.8413, 0.8039, 0.6603], ["Al", 0.6408, 0.2726, 0.868], ["O", 0.9829, 0.6805, 0.6624], ["Al", 0.6821, 0.5722, 0.7886], ["O", 0.1477, 0.7277, 0.7177], ["O", 0.8047, 0.5974, 0.8143], ["Al", 0.3365, 0.0125, 0.6422], ["Ca", 0.3092, 0.408, 0.8258], ["O", 0.2491, 0.9877, 0.7395], ["O", 0.6874, 0.6502, 0.7113], ["O", 0.3546, 0.9797, 0.9149], ["O", 0.0083, 0.0393, 0.9611], ["Al", 0.0199, 0.6207, 0.6938], ["Ca", 0.8768, 0.1827, 0.8813], ["Ca", 0.4344, 0.9879, 0.7667], ["O", 0.6573, 0.051, 0.6691], ["O", 0.5063, 0.5497, 0.961], ["O", 0.4915, 0.1716, 0.6606], ["Al", 0.4993, 0.322, 0.6428], ["O", 0.3362, 0.6254, 0.6248], ["Al", 0.6724, 0.6546, 0.6401], ["Al", 0.7796, 0.3392, 0.7026], ["Al", 0.696, 0.0454, 0.7044], ["O", 0.9694, 0.1963, 0.8023], ["O", 0.9662, 0.4962, 0.6229], ["Al", 0.8412, 0.0078, 0.9474], ["O", 0.8052, 0.651, 0.9623], ["O", 0.9963, 0.0717, 0.8593], ["Ca", 0.1837, 0.5429, 0.7284], ["O", 0.0561, 0.0403, 0.7615], ["Al", 0.6781, 0.6784, 0.947], ["O", 0.485, 0.0289, 0.9651], ["Al", 0.662, 0.1341, 0.8277], ["Al", 0.2478, 0.5203, 0.8815], ["Al", 0.5498, 0.5123, 0.6903], ["Al", 0.9053, 0.0572, 0.8276], ["Ca", 0.4363, 0.2237, 0.8136], ["O", 0.2913, 0.6233, 0.9618], ["O", 0.1211, 0.3413, 0.8763], ["Al", 0.7823, 0.4911, 0.8421], ["O", 0.6157, 0.1158, 0.7932], ["Ca", 0.1724, 0.6753, 0.6438], ["O", 0.3023, 0.1431, 0.9609], ["Al", 0.6503, 0.1735, 0.6441], ["Ca", 0.5004, 0.831, 0.6512], ["Ca", 0.5975, 0.7887, 0.7398], ["Ca", 0.0395, 0.8166, 0.8125], ["Al", 0.8182, 0.4974, 0.6422], ["O", 0.3462, 0.5214, 0.9115], ["O", 0.1956, 0.8521, 0.9635], ["O", 0.835, 0.2173, 0.7139], ["O", 0.3761, 0.5672, 0.8563], ["Ca", 0.3753, 0.4319, 0.7586], ["O", 0.0233, 0.727, 0.9121], ["O", 0.1851, 0.0168, 0.6627], ["O", 0.509, 0.6166, 0.6658], ["O", 0.5193, 0.1178, 0.8502], ["Ca", 0.8057, 0.1908, 0.7663], ["O", 0.3393, 0.1728, 0.6219], ["Al", 0.1881, 0.1781, 0.6491], ["O", 0.7563, 0.3178, 0.837], ["O", 0.9007, 0.5573, 0.8684], ["Ca", 0.8168, 0.5296, 0.9202], ["O", 0.8163, 0.1372, 0.9624], ["O", 0.7125, 0.3546, 0.9589], ["O", 0.497, 0.0213, 0.6218], ["O", 0.4338, 0.2166, 0.763], ["O", 0.1614, 0.1328, 0.9084], ["O", 0.7279, 0.2665, 0.8969], ["O", 0.9485, 0.8153, 0.7174], ["O", 0.747, 0.7274, 0.7662], ["Ca", 0.9995, 0.1336, 0.7162], ["Ca", 0.3064, 0.0268, 0.8728], ["Al", 0.0828, 0.2038, 0.7768], ["O", 0.6632, 0.8011, 0.6231], ["Al", 0.5556, 0.3335, 0.7392], ["O", 0.793, 0.3479, 0.6656], ["O", 0.6196, 0.418, 0.8622], ["O", 0.0958, 0.5204, 0.6823], ["O", 0.3836, 0.6259, 0.7479], ["O", 0.5093, 0.4779, 0.7998], ["Al", 0.1694, 0.165, 0.9441], ["Al", 0.0307, 0.863, 0.6464], ["Al", 0.0947, 0.8281, 0.7363], ["O", 0.7772, 0.9395, 0.6999], ["Ca", 0.5312, 0.5473, 0.8813], ["O", 0.6148, 0.2505, 0.7176], ["O", 0.5477, 0.9638, 0.7258], ["O", 0.0476, 0.1729, 0.6696], ["O", 0.8021, 0.1699, 0.6239], ["O", 0.8015, 0.6293, 0.6204], ["Al", 0.3666, 0.4859, 0.6398], ["O", 0.6501, 0.4897, 0.662], ["O", 0.8432, 0.0137, 0.9122], ["Ca", 0.9964, 0.338, 0.6525], ["O", 0.7988, 0.996, 0.7567], ["Al", 0.3374, 0.5067, 0.9469], ["O", 0.2461, 0.243, 0.7891], ["Al", 0.1558, 0.2016, 0.8746], ["Al", 0.8742, 0.9092, 0.7728], ["O", 0.7056, 0.6658, 0.912], ["O", 0.195, 0.3366, 0.6246], ["O", 0.6918, 0.4792, 0.7579]]}, "definitions": "The barrier for holes is the channel's valence edge less the insulator's, and that for electrons is the insulator's conduction edge less the channel's. By our own rule, the glass's valence edge passes over one filled level for every 20 anions, which in oxides usually puts it 0.2 to 0.7 eV under the highest, and with nitrogen can put it further. Its conduction edge passes over up to as many empty levels that are spread over fewer than ten atoms.", "run_times": ["r²SCAN and HSE06 on the channel's crystal (4 atoms): 11 s on 16 vCPUs (Intel Xeon).", "melt, quench and vibrations of the glass with PET-MAD, 6 runs (115 atoms): 2,714 to 8,484 s each on 4 vCPUs (AMD EPYC).", "r²SCAN relaxation of the glass in the DFT code, 6 runs (115 atoms): 103 to 380 s each on 16 vCPUs (AMD EPYC, Intel Xeon).", "levels of the glass in the DFT code, once with HSE06 and twice with dielectric-dependent PBE0, 6 runs (115 atoms): 197 to 491 s each on 16 vCPUs (AMD EPYC, Intel Xeon).", "melt and quench of the insulator on the channel with PET-MAD, 10 runs (299 atoms): 815 to 3,025 s each on 16 vCPUs (AMD EPYC, Intel Xeon).", "r²SCAN relaxation of the stack in the DFT code, 10 runs (389 atoms): 316 to 1,166 s each on 16 vCPUs (AMD EPYC, Intel Xeon)."]}